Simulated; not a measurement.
{"formula": "NaCuMgF6", "space_group": "P312", "property": "effective masses", "method": {"name": "r²SCAN without spin–orbit coupling or phonons, as the bare bands' conductivity masses, averaged over each edge's carriers at 300 K", "program": "The DFT code and BoltzTraP2 26.3.1"}, "notes": ["A carrier's mass is the harmonic mean over directions.", "The distance to the next band is the least at one k-point, among the states within 0.1 eV of the edge.", "Spin–orbit coupling splits a degenerate valence top, and can make the holes' density-of-states mass lighter.", "The moments are held in their order, which a real crystal may have lost at 300 K. Another order, even of nearly the same energy, can halve or double a heavy mass.", "Values are capped at 50 mₑ. A heavier mass is only rough, and the interpolation's noise can make it far too light.", "The remaining notes are on the crystal's structure and ground state.", "r²SCAN can choose the wrong magnetic order, or give one to a crystal that really has none."], "caution": "Some of these results are doubtful; see the notes after them.", "structure": {"cell": {"a": 5.11, "c": 4.858}, "sites": [["Na", "1a", 0, 0, 0], ["Cu", "1d", "1/3", "2/3", 0.5], ["Mg", "1f", "2/3", "1/3", 0.5], ["F", "6l", 0.0133, 0.3692, 0.2853]], "relaxed_in": "r²SCAN", "starting_structure": "a calculated one from the Alexandria database"}, "values": {"electron_mass_mₑ": "over 50", "electron_masses_by_direction_mₑ": {"in the ab plane": 34, "along c": "over 50"}, "electron_density_of_states_mass_mₑ": 28, "effective_density_of_conduction_states_at_300_K_per_cm3": 3.8e+21, "distance_to_the_next_conduction_band_of_its_spin_eV": 0.01, "hole_mass_mₑ": 34, "hole_masses_by_direction_mₑ": {"in the ab plane": 23, "along c": "over 50"}, "hole_density_of_states_mass_mₑ": 29, "effective_density_of_valence_states_at_300_K_per_cm3": 3.9e+21, "distance_to_the_next_valence_band_of_its_spin_eV": 0.0}, "ground_state": {"method": "r²SCAN", "program": "dft", "energy_above_hull_meV_per_atom": 0, "magnetic_order": "antiferromagnetic"}, "notes_on_the_results": {"notes": ["Electrons: 33.9 mₑ in the ab plane and 5600 along c, with a harmonic mean of 51. Their density-of-states mass, with all bands and valleys, is 28.4 mₑ. At the edge's own wavevector, the next band of its spin lies 0.09 eV higher. Among the states within 0.1 eV of the edge, that vertical distance falls to about 0.01 eV.", "Holes: 22.6 mₑ in the ab plane and 2900 along c, with a harmonic mean of 33.7. Their density-of-states mass, with all bands and valleys, is 28.8 mₑ. Two bands of one spin meet at the edge, to within 5 meV.", "The gap of these bands, 2.24 eV, is well under HSE06's, 4.27, but HSE06 can overstate the gaps of such compounds, so either may be the nearer.", "The magnetic cell is twice as large as the crystal's primitive cell. That folds the bands, so the next band can be the same one, brought from another wavevector.", "The remaining notes are on the crystal's structure and ground state.", "Without a U, the gap in r²SCAN of a compound with moments on an open d shell can be several times too narrow."], "on_the_method": {"known_error": "We have no test on magnets or on bands as narrow as its electrons' and holes', whose masses depend strongly on the functional, and whose real carriers often hop as small polarons."}}, "run_times": {"this_property": ["r²SCAN single point with band energies, 5 runs (18 atoms, 256 k-points, spin-polarised): from 12 s (bands at 2 k-points) to 2.6 min (bands at 320 k-points) on 16 vCPUs (Intel Xeon), summing to 5.7 min.", "BoltzTraP2, band interpolation and Boltzmann transport (18 atoms, 12 bands, 40 irreducible k-points): 7 s on 4 vCPUs (Intel Xeon).", "Together these used 92 vCPU-minutes."]}}